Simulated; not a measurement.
{"property": "XPS core-level shifts at a defect", "host": "wurtzite GaN", "formula": "GaN", "space_group": "P6_3mc", "defect": "Cd on a site of Ga next to S on a site of N", "symbol": "Cd_Ga–S_N(0)", "charge": 0, "series": ["Core-level shifts of S in wurtzite GaN", "Core-level shifts of Cd in wurtzite GaN", "Core-level shifts of the host's atoms around a guest on a site of Ga next to S on a site of N in wurtzite GaN"], "method": "Every value is calculated by DFT, and not measured, in the plane-wave PAW program VASP 6.6.1. The cell has 156 sites, on a lattice from r²SCAN in our DFT code, with one mean-value k-point, a cutoff of 410 eV, a finer grid for the density than usual and the PAW files Cd, Ga_d_GW, N and S_GW. The start is the lowest state of this charge in an earlier search of many sites, shapes and spins, in r²SCAN and HSE06. Its relaxation is in the meta-GGA r²SCAN, as a closed shell. That state's bonds, charges and core levels are used to choose at most three atoms, within 5.5 Å of the defect. On that structure, r²SCAN, the screened hybrid HSE06 and the GGA PBEsol give each one's binding energy as the difference of two total energies (ΔSCF), without and with a whole core hole. Its electron leaves the cell, the valence electrons relax, and the atoms and the other core electrons are held. The hole has no spin, and there is no spin–orbit coupling. Such an energy holds a constant of the PAW file, so only its shift is given, from a reference in the same supercell. Our own code aligns each cell with the perfect one by its far atoms' core levels, and takes out the potential of a charged defect's images, as Kumagai and Oba's point charges (Phys. Rev. B 89, 195205) in the crystal's calculated static permittivity. Bader charges are from critic2, with the smooth valence density summed in the whole density's basins, so they can differ from all-electron ones. The warm-ups start from neutral atoms' density, which in a charged cell draws a harmless warning from VASP's mixer (BRMIX).", "definitions": "A positive shift is to a higher binding energy. It's that between two peaks of one sample, with one Fermi level, in the limit of few defects. A defect that moves the Fermi level also moves all the peaks together, which isn't counted. A charged defect's own potential is counted, with no screening by free carriers or by a nearby defect of the other sign. The initial-state part is from the Kohn–Sham core level in the ground state, and the screening part is the rest, which is negative where the electrons screen the hole better than at the reference. The final state is the one that an SCF with a closed shell reached, and there are no satellites, widths or intensities. Few atoms lie beside a dilute defect, so a shift doesn't show that its peak could be seen. A small v is a vacancy.", "lab_check": "This method missed its lab check, whose mark was a mean miss of 25%. On 36 shifts of a host's atom with one or two known bonds changed, r²SCAN's mean miss was 0.63 eV, or 56% of the measured shifts' mean size (59% in HSE06 and 52% in PBEsol). Of the 34 that were measured at 0.3 eV or more, it gave 33 the right sign and 1 almost no shift, but it gave the smaller shift of Si–H in silicon the wrong sign. All are lines of O, C, Si, Ge or As, so no metal's line was checked, and none was measured at a lone defect in a bulk crystal. They are of the same bond at a surface, at an interface or in a film, where its strain, screening and charge differ. Our shift was too large in 13 of the 14 where our defect was charged (mostly O–H), and too small in 15 of the 22 where it was neutral. On 6 shifts between two forms of a guest, mostly in heavily doped or implanted samples, r²SCAN's mean miss was 2.55 eV (89%), with every sign right. Most of that miss is from two shifts in SiO₂ between forms of opposite charge, which it made about 2.5 times too large.", "known_error": "In our tests in r²SCAN, a cell about twice as large moved 35 shifts at 16 charged defects by a mean 0.02 eV (1.5% of their mean size) and at most 0.08, and 12 shifts at 6 neutral ones by a mean 0.04 eV (6%) and at most 0.15, at a deep defect in silicon. A cutoff of 600 eV with harder PAW files for the light elements moved 20 shifts by a mean 0.01 eV (0.7%). Like atoms' core levels in the perfect cells differ by up to 0.04 eV, and mostly by under 0.01, so a shift of under 0.1 eV means little. Searching 61 defects again, with three times the random moves, found a lower state at 7 of their 183 stable charges (4%).", "notes": ["In our tests on a few gas molecules, the frozen core of this PAW file for S made S 2p shifts about 6% larger than all-electron ΔSCF's in PySCF."], "lines": [{"line": "S 2p", "atom": "S1", "which": "the defect's own S", "neighbours_in_r²SCAN": "3 Ga at 2.22 to 2.23 Å and 1 Cd at 2.42 Å", "Bader_charge_in_r²SCAN_e": -1.01, "against": "the line of S_N(+1) in the same crystal", "shift_eV": {"r²SCAN": -0.74, "HSE06": -0.75, "PBEsol": -0.72}, "agreement_between_methods": "The three methods agree on the sign. They span 0.03 eV, or 4% of their mean size.", "parts_in_r²SCAN_eV": {"initial_state": -0.75, "screening": 0.01}, "alignment_and_images_included_in_r²SCAN_eV": -0.34, "reference_sites_in_r²SCAN": [{"neighbours": "4 Ga at 2.25 to 2.27 Å", "Bader_charge_e": -1.02}]}, {"line": "Cd 3d", "atom": "Cd2", "which": "the defect's own Cd", "neighbours_in_r²SCAN": "3 N at 2.14 to 2.15 Å and 1 S at 2.42 Å", "Bader_charge_in_r²SCAN_e": 0.95, "against": "the line of Cd_Ga(-1) in the same crystal", "shift_eV": {"r²SCAN": 0.75, "HSE06": 0.76, "PBEsol": 0.74}, "agreement_between_methods": "The three methods agree on the sign. They span 0.02 eV, or 3% of their mean size.", "parts_in_r²SCAN_eV": {"initial_state": 0.86, "screening": -0.11}, "alignment_and_images_included_in_r²SCAN_eV": 0.4, "reference_sites_in_r²SCAN": [{"neighbours": "4 N at 2.18 Å", "Bader_charge_e": 0.98}]}, {"line": "Ga 2p", "atom": "Ga6", "which": "the Ga whose bonds the defect changes most, or one of several such, which is on or near a site of its own, 2.2 Å from the nearest part of the defect", "neighbours_in_r²SCAN": "3 N at 1.91 to 1.92 Å and 1 S at 2.22 Å", "Bader_charge_in_r²SCAN_e": 1.55, "against": "the line of Ga in the perfect crystal", "shift_eV": {"r²SCAN": 0.34, "HSE06": 0.35, "PBEsol": 0.32}, "agreement_between_methods": "The three methods agree on the sign. They span 0.03 eV, or 9% of their mean size.", "parts_in_r²SCAN_eV": {"initial_state": 0.47, "screening": -0.13}, "alignment_and_images_included_in_r²SCAN_eV": 0.06, "reference_sites_in_r²SCAN": [{"neighbours": "4 N at 1.95 Å", "Bader_charge_e": 1.61}]}], "structure_in_r²SCAN": {"shape": "One S lies on a 4-fold site of N, with 3 Ga at 2.22 to 2.23 Å and 1 Cd at 2.42 Å. One Cd lies 0.36 Å from a 4-fold site of Ga, with 3 N at 2.14 to 2.15 Å and 1 S at 2.42 Å. Those two atoms are 2.42 Å apart.", "largest_force_eV_per_Å": 0.03, "triplet_above_the_closed_shell_at_this_structure_and_k_point_eV": 3.08, "nearest_and_most_shifted_atoms": {"columns": "atom, x, y and z (Å from the defect's middle), Bader charge (e), and initial-state shift (eV; Cd 3d, Ga 2p, N 1s and S 2p) from its own site in the perfect crystal, or for one of the defect's own atoms from its reference", "rows": ["S1 0.987 -0.565 -0.406 -1.01 -0.75", "Cd2 -0.987 0.566 0.406 +0.95 +0.86", "N3 -2.529 -0.650 -0.454 -1.58 -0.57", "N4 -0.694 2.512 -0.448 -1.58 -0.58", "N5 -0.700 0.401 2.527 -1.58 -0.52", "Ga6 2.736 0.539 0.391 +1.55 +0.47", "Ga7 0.896 -2.635 0.386 +1.55 +0.47", "Ga8 0.893 -0.514 -2.635 +1.56 +0.45", "Ga9 -2.303 3.225 0.275 +1.61 -0.15", "Ga10 -3.953 0.379 0.273 +1.61 -0.15", "Ga11 -2.307 -0.536 2.939 +1.62 -0.14", "Ga12 -0.690 2.262 2.940 +1.62 -0.14", "N13 2.520 -3.339 -0.348 -1.61 +0.10", "N14 4.161 -0.509 -0.349 -1.61 +0.12", "N15 2.524 0.426 -3.010 -1.61 +0.11", "N16 0.894 -2.395 -3.011 -1.61 +0.11", "Ga17 -0.694 2.278 -2.333 +1.62 -0.16"]}, "references": {"Cd_Ga(-1)": "One Cd lies on a 4-fold site of Ga, with 4 N at 2.18 Å.", "S_N(+1)": "One S lies on a 4-fold site of N, with 4 Ga at 2.25 to 2.27 Å."}, "primitive_cell_Å": ["3.1839 0.0000 0.0000", "-1.5920 2.7574 0.0000", "0.0000 0.0000 5.1846"], "supercell_matrix": [[3, -1, 1], [-2, -3, 2], [1, -2, -2]], "nearest_image_Å": 12.6}, "run_times": ["r²SCAN relaxation in VASP, with core levels and a triplet's single point, 3 runs (156 atoms): 1,252 to 1,542 s each on 16 vCPUs (AMD EPYC).", "r²SCAN relaxation of the perfect cell in VASP, with core levels (156 atoms): 701 s on 16 vCPUs (AMD EPYC).", "r²SCAN single point in VASP, and its Bader charges in critic2, 4 runs (156 atoms): 447 to 605 s each on 16 vCPUs (AMD EPYC, Intel Xeon).", "r²SCAN single points without a core hole and with each, in VASP, from a semilocal warm-up, 5 runs (156 atoms): 727 to 2,597 s each on 16 vCPUs (AMD EPYC).", "HSE06 single point without a core hole, in VASP, from a semilocal warm-up, 4 runs (156 atoms): 2,176 to 3,201 s each on 16 vCPUs (AMD EPYC, Intel Xeon).", "HSE06 single point with a core hole, in VASP, from a semilocal warm-up, 7 runs (156 atoms): 1,786 to 3,575 s each on 16 vCPUs (AMD EPYC, Intel Xeon).", "PBEsol single points without a core hole and with each, in VASP, from a semilocal warm-up, 5 runs (156 atoms): 472 to 1,561 s each on 16 vCPUs (AMD EPYC, Intel Xeon).", "PBEsol single point without a core hole, in VASP, from a semilocal warm-up (156 atoms): 181 s on 16 vCPUs (Intel Xeon)."]}